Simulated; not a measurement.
{"what": "Modifying a surface, as before an etch: added H, on bare W(110)", "coverage": "3 H atoms in the cell, which is 3.5 per nm², or 1/4 for each (1×1) cell of the unreconstructed face", "series": "The coverage changes, through 1, 3, 4, 6, 9, 12, 18 and 24 in the cell.", "method": "Plane-wave PAW DFT in our DFT code, with a smooth cutoff centred on 570 eV, a shifted 4×4 mesh, a dipole correction, and Gaussian smearing of 0.2 eV, extrapolated to zero. Slabs and gases were relaxed in r²SCAN+rVV10. RPBE and rev-vdW-DF2 are single points on the r²SCAN+rVV10 structures and lattice, and of those only rev-vdW-DF2 has dispersion. The cell keeps the untreated lattice, so a modified layer can be strained. Energies have no zero-point, thermal or spin–orbit terms, and none is a barrier. Each slab's energy had a search for lower electronic states, spin-polarised ones included. Each gas is the lowest of a few shapes, in each functional's own lowest spin, which needn't be the measured ground state.", "starting_surface": "W₆₀, over 84.8 Å². The slab was cut from the bulk crystal, with 5 atomic layers. The lowest 2 are held at the bulk's places.", "search": "Basin hopping with short anneals, on the learned potentials PET-MAD-XS and PET-MAD-S (1.6), which have no spin, tried 7,486 structures, with the added atoms on the surface, in its bonds and beneath it. The lowest structures with other added elements were also tried here, first on a learned potential. The surface's own atoms could move, but none was added or lost. A structure didn't count if a molecule had come off (but for a hydride that hydrogen bonds hold), if two like added atoms had bonded, if one lay among the held atoms, or if it stood over 6 Å above the starting top. DFT calculated 16 of them and relaxed 6, with PET-MAD-S choosing the optimiser's steps. DFT ranked them without spin, apart from the few that had a search for lower states. The lowest in this cell needn't be the real surface's form, nor one that it can reach.", "known_errors": "This kind's check against measurements passed for structures, and missed for energies and levels. In r²SCAN+rVV10, 25 bond lengths of adatoms on metals, Si and Ge were off by a mean 1.3% (0.03 Å), and the commonest site was right in all 30 layers, though for I on Ni(100) the lowest structure was a rebuilt one, and not the measured overlayer. It overbound H, O, Cl and I on metals by a mean 12% of the bond to the free atom (0.41 eV in 14 cases, against a mark of 8%), and by 28% in the four with a halogen. On those 14, rev-vdW-DF2 erred by 12% and RPBE by 5%. They take the lowest calculated coverage, which can be below the measured one. In r²SCAN+rVV10, eight changes of a work function, ionisation energy or electron affinity were off by a mean 38% (0.51 eV, against a mark of 25%), and 11 of 12 measured signs were right. The largest error was 87% (2.6 eV), for O on diamond, where the search found a rebuilt layer that the real surface needn't have. Against nine measured enthalpies of reactions among main-group gases, the bare electronic energies were off by a mean 2% (0.16 eV) in r²SCAN+rVV10, 8% in RPBE, 5% in rev-vdW-DF2 and 2% in HSE06. Against four of tungsten's fluorides, which also lack spin–orbit coupling, r²SCAN+rVV10 overbound by a mean 7% (0.9 eV). Removal energies haven't been checked against measurements, and aren't etch rates. They can jump by several eV between coverages, with how well the hole heals. Of about 1,600 whose remaining atoms another calculation also reached, a fifth were over 10% lower with the rest in its lowest known form. RPBE's removal energies can be far below the others'. In one test each on Si, TiN and HfO₂, relaxing the slabs in RPBE at its own volume raised them by 1, 5 and 19% (up to 0.65 eV), which closed under a fifth of that difference. A second search, twice as hard and from another seed, ended over 0.05 eV a cell above or below the first in 3 of 78 plain overlayers, and in 33 of 76 rebuilt layers. Those 33 differed by a median 3% of the mean reaction energy (0.04 eV), and four by over 10%. On the same structures and one k-point, VASP differed from our DFT code by a mean 0.7% in both 173 reaction energies (0.01 eV) and 100 removal energies (0.03 eV).", "lowest_structure_in_r²SCAN+rVV10": "The added atoms lie on the surface, and break none of its back bonds.", "reaction_energies_eV (negative is downhill)": [{"reaction": "1/2 H₂(g) → H(surface)", "mean_from_the_starting_surface": {"r²SCAN+rVV10": -0.88, "RPBE": -0.62, "rev-vdW-DF2": -0.74}, "methods_on_its_sign": "they agree", "mean_from_1_to_3_in_the_cell": {"r²SCAN+rVV10": -0.89, "RPBE": -0.63, "rev-vdW-DF2": -0.75}}, {"reaction": "H(g) → H(surface)", "mean_from_the_starting_surface": {"r²SCAN+rVV10": -3.21, "RPBE": -2.91, "rev-vdW-DF2": -3.17}, "methods_on_its_sign": "they agree"}], "taking_off_an_atom": {"about": "The energy to take one atom of the surface into the gas, alone or with ligands from within 5 Å. PET-MAD-S ranked up to 12 unlike atoms that have enough within that reach, mostly with only their own and the nearest others, and DFT relaxed what the easiest of those left behind. That had no further search, so each value is an upper bound on its reaction's energy in this cell. A lone atom was taken from a modified site. Bonds and moves are net changes, since a like atom can drop into the hole. Only these products were tried.", "from_this_surface": [{"leaves_as": "W(g)", "its_unpaired_electrons_in_r²SCAN+rVV10": 6, "energy_eV": {"r²SCAN+rVV10": 10.31, "RPBE": 9.36, "rev-vdW-DF2": 10.48}, "methods_on_the_sign": "they agree", "bonds_cut": {"W–W": 6, "W–H": 1}, "atoms_tried": 2, "largest_move_of_the_rest_Å": 0.21}], "from_the_starting_surface": [{"leaves_as": "W(g)", "its_unpaired_electrons_in_r²SCAN+rVV10": 6, "energy_eV": {"r²SCAN+rVV10": 10.45, "RPBE": 9.5, "rev-vdW-DF2": 10.59}, "methods_on_the_sign": "they agree", "bonds_cut": {"W–W": 6}, "atoms_tried": 1, "largest_move_of_the_rest_Å": 0.06}]}, "the_modified_layer": {"about": "All in r²SCAN+rVV10, as means over each group. For the surface's own atoms, two numbers are the values before and after the modification. Bonds are judged by distance. A back bond joins two of the starting surface's atoms, other than H and terminal groups, and counts as broken once it's 25% longer or another atom has gone into it. ICOHP (more negative for a stronger covalent bond, and not a bond energy) and the bond order ICOBI come from our DFT code's own, still provisional projection, and compare only between bonds of the same elements. Bader's charges are left out where their basins are in doubt. Löwdin's depend on the projection, and show only trends.", "added_atoms": [{"atoms": "3 H, bonded to 3 W", "height_over_those_Å": 1.05, "Bader_charge_e": -0.5, "Löwdin_charge_e": -0.22, "H–W": {"length_Å": 1.991, "range_Å": [1.92, 2.03], "ICOHP_eV": -1.68, "ICOBI": 0.22}}], "lowest_and_highest_added_atom_over_the_starting_top_Å": [1.07, 1.07], "mean_distance_to_the_nearest_like_added_atom_Å": {"H": 5.48}, "the_surface's_atoms": [{"atoms": "9 W, bonded to 1 H of the added atoms", "rise_Å": 0.02, "Bader_charge_e": [-0.07, 0.09], "change_of_Löwdin_charge_e": 0.06, "back_bonds_an_atom": {"before": 6.0, "kept": 6.0}, "kept_back_bonds": {"to": "W", "length_Å": [2.717, 2.723], "ICOHP_eV": [-2.6, -2.51], "ICOBI": [0.621, 0.596]}}], "broken_back_bonds_in_the_cell": 0}, "levels_eV": {"work_function_before_and_after": {"r²SCAN+rVV10": [4.93, 4.83], "RPBE": [4.64, 4.57], "rev-vdW-DF2": [5.0, 4.92]}, "its_change": {"r²SCAN+rVV10": -0.11, "RPBE": -0.08, "rev-vdW-DF2": -0.07}}, "other_structures": {"others_that_r²SCAN+rVV10_relaxed_to_within_0.01_to_0.2_eV_a_cell": 4}, "structure": {"about": "Relaxed in r²SCAN+rVV10, in Cartesian Å, and without its 36 deepest atoms.", "cell": [[10.485, 0.0, 0.0], [-3.813, 8.088, 0.0], [0.0, 0.0, 28.0]], "added": ["H 7.83 1.93 11.95", "H -1.71 7.32 11.95", "H 3.06 4.63 11.95"], "others": ["W 7.62 6.04 10.90", "W 1.90 3.34 10.90", "W 6.67 0.65 10.90", "W -0.93 2.01 10.90", "W 0.03 7.40 10.90", "W 4.79 4.70 10.90", "W 2.38 6.08 10.89", "W 7.14 3.38 10.89", "W 1.42 0.69 10.89", "W 5.25 7.40 10.86", "W -0.47 4.70 10.86", "W 4.30 2.01 10.86", "W 5.72 2.69 8.72", "W -3.81 8.09 8.72", "W 0.96 5.39 8.72", "W 3.81 6.74 8.72", "W 8.58 4.04 8.72", "W 2.86 1.35 8.72", "W 8.10 1.35 8.72", "W -1.43 6.74 8.72", "W 3.34 4.04 8.72", "W 6.20 5.38 8.71", "W 0.48 2.69 8.71", "W 1.43 8.08 8.71"]}, "run_times": ["r²SCAN+rVV10 relaxation of the starting surface in our DFT code, with other functionals' single points (60 atoms): 1,754 s on 16 vCPUs (AMD EPYC).", "r²SCAN+rVV10 relaxations of a gas in our DFT code, with other functionals' single points, 3 runs (1 to 2 atoms): 29 to 565 s each on 8 vCPUs (AMD EPYC).", "relaxations with the treatment undone, on the learned potential PET-MAD-S (1.6): 24 s on 32 vCPUs (AMD EPYC).", "r²SCAN+rVV10 relaxations of the surfaces that products leave behind, in our DFT code, with other functionals' single points, 2 runs (59 to 62 atoms): 633 to 914 s each on 32 vCPUs (AMD EPYC).", "basin hopping on the learned potentials PET-MAD-XS and PET-MAD-S (1.6), 2 runs (63 atoms): 394 to 577 s each on 16 vCPUs (AMD EPYC, Intel Xeon).", "r²SCAN+rVV10 relaxations of a coverage's candidates in our DFT code, with other functionals' single points (63 atoms): 3,144 s on 32 vCPUs (AMD EPYC).", "relaxations with a learned potential, and not DFT (63 atoms): 1 s on one shared H100."]}